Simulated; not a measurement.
{"formula": "ScMn6P4", "space_group": "P-6m2", "property": "electric field gradients and quadrupole couplings", "method": {"name": "r²SCAN", "program": "dft", "known_error": "In our tests on 74 crystals, none a known magnet or with a U, 83 quadrupole couplings lay typically 10% from the measured ones, but small ones can be far off, and in four salts with nearly degenerate d orbitals Fe's Mössbauer splittings were mostly 1.6 to 3 times too large."}, "notes": ["The gradients are for atoms at rest. Vzz is the tensor's principal value of largest size. A coupling is the size of eQVzz/h, for the isotope's tabulated quadrupole moment Q (Stone, IAEA, INDC(NDS)-0833, 2021). A site's number counts its element's sites in the structure's order.", "The remaining notes are on the crystal's structure and ground state.", "r²SCAN can give a metal moments that are too large, or that the real one lacks, and can choose the wrong order."], "caution": "Some of these results are doubtful; see the notes after them.", "structure": {"cell": {"a": 6.955, "c": 3.415}, "sites": [["Sc", "1a", 0, 0, 0], ["Mn", "3j", 0.5341, 0.4659, 0], ["Mn", "3k", 0.203, 0.797, 0.5], ["P", "1c", "1/3", "2/3", 0], ["P", "3k", 0.8215, 0.1785, 0.5]], "relaxed_in": "r²SCAN", "starting_structure": "a calculated one, made by putting other elements into a structure from the Materials Project or the Crystallography Open Database and relaxing it with the learned potential PET-OMat"}, "values": {"sites": {"Sc": {"Vzz_1e21_V_per_m2": -0.85, "asymmetry": 0.94, "Vzz_axis": "along c", "isotope": "45Sc", "quadrupole_coupling_size_MHz": 4.55, "highest_NQR_line_MHz": 0.881}, "Mn1": {"Vzz_1e21_V_per_m2": -3.56, "asymmetry": 0.25, "isotope": "55Mn", "quadrupole_coupling_size_MHz": 28.4, "highest_NQR_line_MHz": 8.41}, "Mn2": {"Vzz_1e21_V_per_m2": 2.59, "asymmetry": 0.9, "isotope": "55Mn", "quadrupole_coupling_size_MHz": 20.7, "highest_NQR_line_MHz": 5.56}, "P1": {"Vzz_1e21_V_per_m2": -1.64, "asymmetry": 0.36}, "P2": {"Vzz_1e21_V_per_m2": -1.58, "asymmetry": 0.1}}}, "ground_state": {"method": "r²SCAN", "program": "dft", "energy_above_hull_meV_per_atom": 24, "magnetic_order": "antiferromagnetic"}, "notes_on_the_results": {"notes": ["At Mn1, Mn2, P1 and P2, a coarser mesh of k-points may change the gradient by up to a quarter, or by 0.04 × 10²¹ V/m² where it is small.", "The gradients are those of the magnetic state, whose order, uneven filling of the orbitals or slight distortion can give a site a gradient or an asymmetry that the structure's symmetry forbids. Where it makes a site's atoms differ, the largest is given. Vzz runs from −3.56 to −2.73 at Mn1, from +1.88 to +2.59 at Mn2 and from −1.58 to +0.30 at P2. An NQR line leaves out the hyperfine field of that order, which would split it.", "Where the asymmetry is near 1, Vzz's sign and axis say little.", "The remaining notes are on the crystal's structure and ground state.", "A non-collinear magnetic order, of which none was calculated, is likely to be lower.", "In its magnetic order, a distortion strains the crystal by up to 0.3% and shifts atoms by up to 0.03 Å, which is averaged out in the structure that is given."]}, "run_times": {"this_property": ["r²SCAN single point with electric field gradients, 2 runs (22 atoms, spin-polarised): 2.3 min (300 k-points) and 3.9 min (672 k-points) on 16 vCPUs (AMD EPYC)."]}}